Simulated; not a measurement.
{"formula": "V11Ge8", "space_group": "Pnma", "property": "magnetic moments under pressure", "method": {"name": "r²SCAN, from cells of slightly less and more volume with the shape and atoms relaxed, at 0 K", "program": "dft", "known_error": "In our tests of r²SCAN on three strongly magnetic metals, the net moment's fall with pressure was within 12% of the measured one in two of them, but three times too small in YFe₂, and in 29 crystals whose d ln m/d ln V was 1 or more, another meta-GGA found no magnetic order in half, and typically differed by a factor of two in the rest."}, "notes": ["The remaining notes are on the crystal's structure and ground state.", "r²SCAN can give a metal moments that are too large, or that the real one lacks, and can choose the wrong order."], "caution": "The crystal's structure or ground state is in some doubt; see the notes after the results.", "structure": {"cell": {"a": 13.383, "b": 4.982, "c": 16.109}, "sites": [["V", "4c", 0.0421, 0.25, 0.0917], ["V", "4c", 0.1292, 0.25, 0.5424], ["V", "4c", 0.197, 0.25, 0.2483], ["V", "4c", 0.2483, 0.25, 0.9707], ["V", "4c", 0.3626, 0.25, 0.1595], ["V", "4c", 0.3814, 0.25, 0.493], ["V", "4c", 0.4335, 0.25, 0.6941], ["V", "8d", 0.0596, 0.0013, 0.3786], ["V", "8d", 0.1369, 0.5077, 0.8231], ["Ge", "4c", 0.01, 0.25, 0.2439], ["Ge", "4c", 0.0505, 0.25, 0.9366], ["Ge", "4c", 0.0848, 0.25, 0.6955], ["Ge", "4c", 0.2253, 0.25, 0.4056], ["Ge", "4c", 0.2965, 0.25, 0.8045], ["Ge", "4c", 0.4427, 0.25, 0.0168], ["Ge", "8d", 0.2122, 0.5056, 0.1119]], "relaxed_in": "r²SCAN", "starting_structure": "a calculated one from the Materials Project"}, "values": {"log_moment_slope_with_log_volume": 7.71, "hydrostatic_bulk_modulus_GPa": 129}, "ground_state": {"method": "r²SCAN", "program": "dft", "energy_above_hull_meV_per_atom": 0, "magnetic_order": "antiferromagnetic", "kind_of_order_is_decided_in_this_method": false}, "notes_on_the_results": {"notes": ["With 2% less and more volume (steps of 0.02 in ln V), and the shape and atoms relaxed, in the same magnetic order, the pressure changes by +2.73 and −2.41 GPa, which is a bulk modulus of 129 GPa. Each 1% of volume changes a by 0.33%, b by 0.37% and c by 0.30%.", "The integral of the spin density's size, which is 0.65 μB per atom, changes by −15.63% when squeezed and by +15.21% when stretched, so d ln m/d ln V is 7.71.", "The remaining notes are on the crystal's structure and ground state.", "The magnetic order is undecided, since a search that included doubled cells couldn't be completed, and an order in one may lie lower. Within the cell too, the lowest states are too close to rank with confidence.", "In its magnetic order, a distortion shifts atoms by up to 0.03 Å, which is averaged out in the structure that is given."]}, "run_times": {"this_property": ["r²SCAN single point, 10 runs (76 atoms, spin-polarised): from 2.1 min to 39 min (both of those: 40 k-points, light settings) on 16 vCPUs, summing to 2.3 h.", "r²SCAN relaxation (76 atoms, 40 k-points, spin-polarised, 6 steps): 12 min on 16 vCPUs (Intel Xeon).", "r²SCAN single point with band energies (76 atoms, 80 k-points, bands at 122 k-points, spin-polarised): 26 min on 16 vCPUs (Intel Xeon).", "r²SCAN relaxation in a fixed cell, 3 runs (76 atoms, 80 k-points, spin-polarised): from 6.8 min (4 steps) to 36 min (6 steps) on 16 vCPUs, summing to 62 min.", "r²SCAN relaxation in a fixed cell, 4 runs (76 atoms, 80 k-points, spin-polarised): from 7.5 min (3 steps) to 21 min (6 steps) on 32 vCPUs (Intel Xeon), summing to 58 min.", "Together these used 95 vCPU-hours."]}}